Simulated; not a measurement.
{"formula": "Ac2FeRhO6", "space_group": "P2_1/c", "property": "Bader charges", "method": {"name": "r²SCAN+U (U = 2.5 eV on Fe), with Bader's analysis of the density", "program": "our DFT code", "known_error": "In our tests on over 100 crystals, our DFT code's and VASP's mean charges of an element differed by 0.01 e in the median, and by about 0.3 e at most, in perchlorates, where our DFT code's match a calculation with all the electrons."}, "notes": ["A Bader charge is not an oxidation state: in a salt it's usually smaller, and in an alloy it also counts how the atoms share the space.", "Our own script averages the atoms' charges, and gives any maximum of the density on a bond between two like atoms of a non-metal or metalloid to those atoms.", "The values leave out spin–orbit coupling.", "The remaining notes are on the crystal's structure and ground state.", "In our tests on oxides, the gap in r²SCAN with a U missed measured ones by 0.5 eV on average, and was about as often too wide as too narrow.", "r²SCAN+U can choose the wrong magnetic order, or give one to a crystal that really has none."], "values": {"mean_charges_e": {"Fe": 1.89, "Rh": 1.32, "Ac": 2.28, "O": -1.3}, "mean_basin_volumes_Å3": {"Fe": 7.2, "Rh": 11.3, "Ac": 19.9, "O": 11.7}}, "structure": {"cell": {"a": 5.704, "b": 5.633, "c": 9.811, "beta": 125.5}, "sites": [["Fe", "2a", 0, 0, 0], ["Rh", "2d", 0.5, 0, 0.5], ["Ac", "4e", 0.247, 0.0174, 0.7504], ["O", "4e", 0.1938, 0.2311, 0.4673], ["O", "4e", 0.2346, 0.7272, 0.4673], ["O", "4e", 0.3078, 0.0047, 0.2472]], "relaxed_in": "r²SCAN+U (U = 2.5 eV on Fe)", "starting_structure": "a calculated one from the Alexandria database"}, "ground_state": {"method": "r²SCAN+U", "program": "our DFT code", "energy_above_hull_meV_per_atom": 0, "magnetic_order": "antiferromagnetic"}, "run_times": {"this_property": ["Our DFT code, r²SCAN+U single point with Bader charges (40 atoms, 80 k-points, spin-polarised): 4.7 min on 16 vCPUs (Intel Xeon)."]}}